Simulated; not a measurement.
{"formula": "TlF3", "space_group": "Im-3", "property": "orbital make-up of the electronic states", "method": {"name": "r²SCAN, with Löwdin's projections of the states", "program": "our DFT code", "known_error": "In our tests on 61 crystals, our DFT code and VASP agreed within 0.05 eV on a centre and 1 point on a share nine times in ten, but another choice of orbitals often changes a share by 10 to 60% of itself, and typically moves a centre by 0.1 eV, or by 0.3 for an early metal's d and 0.7 for a metal's p."}, "notes": ["Our DFT code projects the states on free atoms' orbitals, made orthogonal by Löwdin's method, and our own script averages over energy, so counts and shares are approximate.", "A shell's centre is the mean energy of the middle 80% of its filled states, over all its element's atoms, and its marks are the means around their 10% and 90% points. Its count includes its share of the bonds, so a formally empty shell has one too.", "What a shell has below the lowest energy that is counted, as in the 2s bands of N, O and F, is left out, so its count can be short.", "Energies are from the valence-band top, and states are counted down to −12 eV, or −17 for Tl 6s. A shell may have gaps between its marks, so its centre is a mean and needn't be a level. Weight in a distant band can pull a mark far out, and the centre too.", "The shares of the highest filled and the lowest empty state are means over any states that are degenerate with them. Those within 0.3 eV can differ, since a flatter band nearby can outweigh that state.", "The rest of the states lies in shells that aren't named, such as most elements' outer s, or in no orbital, as between the atoms.", "These states are calculated without spin–orbit coupling, which would split Tl 6p.", "The remaining notes are on the crystal's structure and ground state.", "The gap of a halide in r²SCAN is typically 25 to 35% too narrow, by our tests."], "values": {"filled_shells": {"Tl 6s": {"electrons_per_atom": 0.6, "centre_eV": -4.64, "lower_mark_eV": -5.9, "upper_mark_eV": -3.0}, "Tl 6p": {"electrons_per_atom": 0.5, "centre_eV": -2.32, "lower_mark_eV": -3.9, "upper_mark_eV": -1.4}, "F 2p": {"electrons_per_atom": 5.6, "centre_eV": -1.48, "lower_mark_eV": -4.2, "upper_mark_eV": -0.6}}, "shares_within_0.3_eV_of_the_valence_band_top_percent": {"F 2p": 85, "the rest": 15}, "shares_within_0.3_eV_of_the_conduction_band_bottom_percent": {"Tl 6s": 68, "F 2p": 20, "Tl 6p": 2, "the rest": 9}, "shares_of_the_highest_filled_state_percent": {"F 2p": 84, "the rest": 16}, "shares_of_the_lowest_empty_state_percent": {"Tl 6s": 72, "F 2p": 19, "the rest": 9}}, "structure": {"cell": {"a": 8.243}, "sites": [["Tl", "8c", 0.25, 0.25, 0.25], ["F", "24g", 0, 0.188, 0.3008]], "relaxed_in": "r²SCAN", "starting_structure": "a calculated one from the Open Quantum Materials Database"}, "ground_state": {"method": "r²SCAN", "program": "our DFT code", "energy_above_hull_meV_per_atom": 51, "magnetic_order": "none"}, "notes_on_the_results": {"notes": ["The remaining notes are on the crystal's structure and ground state.", "The crystal lies 51 meV per atom above another structure of this formula, a measured one (COD 1523805) in space group Pnma."]}, "run_times": {"this_property": ["Our DFT code, r²SCAN single point with density of states (16 atoms, 5×5×5 k-mesh, 10×10×10 k-mesh for the density of states): 23 s on 16 vCPUs (Intel Xeon)."]}}